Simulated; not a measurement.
{"formula": "Ti5Co4Al", "space_group": "P4/mmm", "property": "magnetic ground state among collinear orders", "method": {"name": "r²SCAN", "program": "dft", "known_error": "On metals of V to Ni other than oxides and halides in our tests, it told rightly whether a magnet has a net moment or is an antiferromagnet in 82 of 96, made strong magnets' net moments 14% too large on average, and gave moments to 13 of 22 that have no magnetic order. Its competing phases and elements may have used any of our builds. Put on one zero, their energies agreed within 0.13 meV per atom in nine of ten, but about one magnetic run in fifty ended in another state."}, "notes": ["The moments are spins alone, and a site's is that within a sphere whose radius is about 0.4 of its atom's shortest bond.", "A label such as Ti1 counts that element's sites, in the structure's order.", "The polarisation is averaged over about 0.1 eV.", "Moments that are too large can reverse the polarisation's sign, as they do in iron.", "r²SCAN puts the magnetic metals Cr, Fe and Co too low in energy beside many of their compounds, so one that has been made can seem unstable, most of all where that element is among its competing phases.", "In our tests r²SCAN made most magnetic metals' net moments too large, a few by over half. A weak moment can be several times too large, and even a large one may not be real."], "caution": "Some of these results are doubtful; see the notes after them.", "structure": {"cell": {"a": 2.994, "c": 15.502}, "sites": [["Ti", "1a", 0, 0, 0], ["Ti", "2g", 0, 0, 0.1925], ["Ti", "2g", 0, 0, 0.3848], ["Co", "2h", 0.5, 0.5, 0.0955], ["Co", "2h", 0.5, 0.5, 0.2878], ["Al", "1d", 0.5, 0.5, 0.5]], "relaxed_in": "r²SCAN", "starting_structure": "a calculated one from the Alexandria database"}, "values": {"magnetic_order": "ferromagnetic", "kind_of_order_is_decided_in_this_method": true, "net_moment_μB_per_formula_unit": 4.67, "magnetisation_T": 0.39, "site_moments_μB": {"Ti1": -0.29, "Ti2": -0.29, "Ti3": 0.23, "Co1": 1.39, "Co2": 1.5}, "spin_polarisation_at_fermi_level_percent": 57, "list_of_orders": [{"order": "parallel spins", "energy_meV_per_magnetic_atom": 0}, {"order": "spins opposed in none of the Co1–Co1 pairs at 2.96 Å, none of the Co1–Co2 pairs at 2.98 Å, none of the Co1–Co1 pairs at 3.00 Å and all of the Co2–Co2 pairs at 6.56 Å", "energy_meV_per_magnetic_atom": 15.3}, {"order": "spins opposed in all of the Co1–Co1 pairs at 2.96 Å, none of the Co1–Co2 pairs at 2.98 Å, none of the Co1–Co1 pairs at 3.00 Å and none of the Co2–Co2 pairs at 6.56 Å", "energy_meV_per_magnetic_atom": 18.5}]}, "ground_state": {"method": "r²SCAN", "program": "dft", "energy_above_hull_meV_per_atom": 28}, "notes_on_the_results": {"notes": ["By their coarse meshes of k-points, the list's energies can be several meV off.", "The opposed moments on Ti are too small to count in the order's name, and over 0.5 μB they would make it ferrimagnetic.", "This is the lowest state found from 26 collinear starts. The list's distances and energies, per Co, are from rougher runs with fewer k-points, on the structure relaxed from parallel spins. With the two compared states relaxed and with the full k-points, the best other state lies 13.8 meV per Co higher. The list leaves out further states, from +32 up."]}}